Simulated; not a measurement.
{"formula": "HfZrO4", "space_group": "P2_1", "property": "large polarons", "method": {"name": "r²SCAN, by Fröhlich's model and Feynman's solution of it, from the band masses, the Born charges and the vibrations at Γ", "program": "dft", "known_error": "In our tests on six simple semiconductors and halides, the electrons' coupling lay within 20% of the value that follows from measurements in five (listed by Devreese, arXiv:cond-mat/0004497) and was half of it in CuCl (whose measured phonon we took from memory), and holes, edges of d or f bands and compounds of Pb, Bi or Po weren't tested."}, "notes": ["Spin–orbit coupling is left out. Where an edge is made of the levels of Hf, other than s levels, it can change that carrier's mass severalfold, and the other values change with the mass.", "Masses are in electron masses, at the polar phonons' energy from each band edge, and α is the Fröhlich coupling. The model leaves out short-range forces, which can trap a carrier whatever its α.", "Here k is in the reciprocal vectors of the cell that is given.", "The remaining notes are on the crystal's structure and ground state.", "The gap in r²SCAN is typically 20 to 30% too narrow, by our tests."], "values": {"electron_frohlich_coupling": null, "electron_polaron_binding_meV": null, "electron_polaron_mass_m_e": null, "hole_frohlich_coupling": 3.32, "hole_polaron_binding_meV": 269, "hole_polaron_mass_m_e": 5.4, "mean_longitudinal_polar_phonon_meV": 77}, "structure": {"cell": {"a": 5.051, "b": 5.078, "c": 5.267, "beta": 90.03}, "sites": [["Hf", "2a", 0.2324, 0, 0.032], ["Zr", "2a", 0.2341, 0.5011, 0.4687], ["O", "2a", 0.0367, 0.2498, 0.7327], ["O", "2a", 0.0386, 0.7501, 0.7709], ["O", "2a", 0.428, 0.1387, 0.3662], ["O", "2a", 0.4338, 0.6433, 0.133]], "relaxed_in": "r²SCAN", "starting_structure": "an ordered model of a disordered alloy, made by putting other elements into a structure from the Materials Project or the Crystallography Open Database and relaxing it with the learned potential PET-OMat"}, "ground_state": {"method": "r²SCAN", "program": "dft", "energy_above_hull_meV_per_atom": 19, "magnetic_order": "none"}, "notes_on_the_results": {"notes": ["ε∞ is 4.87 and ε₀ is 23.6, and 1/ε∞ − 1/ε₀, as a mean over directions, is 0.163. The longitudinal polar modes that screen most lie between 55 and 95 meV.", "Electrons, at a point near k = (0.44, 0.35, 0.28): the conductivity mass is 3.0, and α uses ⟨√m⟩² = 2.6. Summed over the polar modes, α is 3.52, and with a mean phonon of 78 meV the length √(ħ/2mω) is 4.3 Å. The polaron is bound by 287 meV, and its mass is 7.3. With the band's anisotropy, the coupling adds to the polaron's mass, to first order, as α = 3.96 would in a round band. By direction and band, the masses run from about 1.4 to 8.9 or more, so one mass stands for them only roughly. So heavy a carrier, with so short a length, may really be a small polaron, which this model doesn't describe. The band is no ellipsoid, and by a rough estimate its warping could change the polaron's mass by a tenth to a fifth. None of these numbers for the electrons counts as a value, since in some directions their band turns back short of the energy at which its mass is fitted, so that the fitted masses jump from one direction to the next, and since in r²SCAN another valley at the zone-boundary point k = (0.5, 0, 0), or a flat stretch of the band, lies within 0.05 eV of their edge, and the model leaves that out.", "Holes, at Γ: the conductivity mass is 2.3, and α uses ⟨√m⟩² = 2.3. Summed over the polar modes, α is 3.32, and with a mean phonon of 77 meV the length √(ħ/2mω) is 4.6 Å. The polaron is bound by 269 meV, and its mass is 5.4. With the band's anisotropy, the coupling adds to the polaron's mass, to first order, as α = 3.93 would in a round band. By direction and band, the masses run from about 1.1 to 6.7 or more, so one mass stands for them only roughly. So heavy a carrier, with so short a length, may really be a small polaron, which this model doesn't describe. The band is no ellipsoid, and by a rough estimate its warping could change the polaron's mass by a tenth to a fifth.", "Each band within 0.12 eV of an edge is calculated out to 0.4 Å⁻¹ from it, and interpolated smoothly between the calculated directions. The conductivity mass is from the carriers' mean squared speed in those bands, by Boltzmann's weights. Their kT is set to two fifths of the phonons' energy, so that a parabolic band's current would be carried at that energy.", "For the coupling and the range of masses, a band is taken as a parabola in each direction, which understates α and the polaron's mass where it flattens further out. Where it doesn't reach the phonons' energy, the parabola is fitted where it comes nearest to that, and is rough. In the coupling, a split-off band counts by its Boltzmann factor at 300 K, or is left out if it's over 0.04 eV away and flat in some direction. A polaron's mass is the conductivity mass times the factor that Feynman's whole solution gives for the ellipsoid that best fits its band."]}, "run_times": {"this_property": ["r²SCAN DFPT Γ-point phonons, permittivity and Born charges with their ground state (12 atoms, 90 k-points, 90-point k-mesh for the density and further k-points of its own for the field's response): 1.8 min on 4 vCPUs (Intel Xeon 6975P-C).", "r²SCAN single point with band energies (12 atoms, 90 k-points, bands at 393 k-points): 16 s on 16 vCPUs (AMD EPYC).", "r²SCAN single point with band energies, 10 runs (12 atoms, 90 k-points): from 7 s to 16 s (both of those: bands at 5 k-points) on 4 vCPUs, summing to 1.9 min.", "Together these used 19 vCPU-minutes."]}}